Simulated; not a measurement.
{"formula": "LiPrO2", "space_group": "P2_1/c", "property": "point defect", "of": {"defect": "interstitial H"}, "method": {"name": "DD-RSH-CAM supercell at one k-point, with the atoms held where r²SCAN left them after a search in PBEsol, and corrected for its size", "program": "VASP 6.6.1, with our DFT code for the band gap and the permittivities, and pydefect 0.10.1 for the correction", "known_error": "Hydrogen's levels were 0.13 eV from measured ones on average in eight semiconductors, though in wide gaps it came out deep where a shallow state is also seen."}, "notes": ["Charges from +1 to −1 were calculated, in a supercell of 64 atoms whose images lie 9.5 Å apart. There, at one mean-value k-point, away from Γ, VASP relaxed twelve defect structures with PBEsol, and then, with r²SCAN, the best at each charge that the defect held. A relaxation stops, often at its first step in the second functional, once it is predicted to gain under 4 meV more in the first or 8 meV in the second, and that gain is counted. One that runs out of steps may have up to 50 meV left. The size correction (after Kumagai and Oba) uses a static permittivity of 15.1 to 19.5 by axis.", "Only its likeliest places were calculated, so a lower one may have been missed. Only the nearest neighbours are listed, so longer bonds may be left out.", "In our tests on nine oxides of Zn, Cd or main-group metals, DD-RSH-CAM's gap was always wider than the measured one, by 0.7 eV on average. So this gap may be too wide, and levels may lie nearer one edge or both than is given.", "The remaining notes are on the crystal's structure and ground state.", "Pr is calculated as trivalent, with its 4f electrons held in the core, so their moment and levels are left out. Its PAW file is pslibrary's, regenerated with an added f projector that was set by agreement with VASP.", "Pr's filled 4f level can really lie above the anions' bands, and narrow the gap greatly.", "The gap in r²SCAN is usually too narrow, unless a real 4f level lies inside it."], "caution": "The crystal's structure or ground state is in some doubt; see the notes after the results.", "values": {"host_band_gap_eV": 6.23, "stable_charges": [1, -1], "transition_levels": [{"charges": "+1/-1", "above_valence_band_eV": 4.19, "below_conduction_band_eV": 2.04}]}, "structure": {"cell": {"a": 5.813, "b": 6.146, "c": 5.827, "beta": 102.26}, "sites": [["Li", "4e", 0.1638, 0.1418, 0.1888], ["Pr", "4e", 0.2989, 0.57, 0.1984], ["O", "4e", 0.0733, 0.6305, 0.7961], ["O", "4e", 0.4084, 0.2386, 0.9838]], "relaxed_in": "r²SCAN", "starting_structure": "a calculated one from the Materials Project"}, "ground_state": {"method": "r²SCAN", "program": "our DFT code", "energy_above_hull_meV_per_atom": 0, "magnetic_order_without_4f_moments": "none"}, "notes_on_the_results": {"notes": ["VASP then ran DD-RSH-CAM on four of the defect's structures and on the perfect cell, with the atoms held. Those are the states that were stable in r²SCAN or might become so, and the hybrid hasn't tested any other charge. The valence-band top is the perfect cell's highest level, moved by r²SCAN's step from its k-point to the true top, and the gap of 6.2 eV is DD-RSH-CAM's by our DFT code. The 4f electrons of Pr are held in the core, so any band edge, level or trapping that they would bring is left out. DD-RSH-CAM's share of exact exchange falls from 100% at short range to 24% at long range, which is the inverse of the crystal's electronic permittivity, and is half way between at 0.4 Å.", "As the Fermi level rises through the gap, the defect's charge goes from +1 to −1. (+1/−1) lies 4.19 eV above the valence-band top and 2.04 eV below the conduction-band bottom. It takes more than one electron at once (negative U), and there the charge 0 lies 1.60 eV higher.", "Counting from the valence-band top, the study from r²SCAN's energies, in HSE06's gap of 5.0 eV, has (+1/−1) at 3.26 eV. That puts (+1/−1) 1.70 eV below HSE06's conduction-band bottom.", "At a charge of +1, it has 1 O at 0.99 Å. At a charge of −1, it has 1 Li at 1.68 Å and 3 Pr at 2.20 to 2.38 Å.", "The remaining notes are on the crystal's structure and ground state.", "Learned potentials relaxed some other structures of this formula and put them higher, and DFT didn't calculate them, so one may still be lower."]}, "run_times": {"this_property": ["Our DFT code, r²SCAN DFPT permittivity and Born charges with their ground state (16 atoms, 48 k-points, 4×4×4 k-mesh for the field's response in a reduced basis, 128-point k-mesh for the sum of the electric susceptibility): 73 s on 16 vCPUs (AMD EPYC).", "Our DFT code, RPA@r²SCAN dielectric matrix at one q-point with its ground state (16 atoms, 4 k-points, 849 empty bands, 150 eV screening cutoff): 22 s on 16 vCPUs (AMD EPYC).", "Our DFT code, DD-RSH-CAM single point (16 atoms, 30 k-points): 36 s on 16 vCPUs (AMD EPYC).", "Our DFT code, DD-RSH-CAM's screened stand-in single point with band energies (16 atoms, 30 k-points, bands at 3 k-points): 73 s on 16 vCPUs (AMD EPYC).", "Our DFT code, r²SCAN single point (16 atoms, 48 k-points): 10 s on 4 vCPUs (AMD EPYC).", "Our DFT code, HSE06 single point with band energies (16 atoms, 30 k-points, bands at 3 k-points): 73 s on 16 vCPUs (AMD EPYC).", "Our DFT code, r²SCAN single point with band energies (16 atoms, 90 k-points, bands at 4 k-points): 12 s on 4 vCPUs (AMD EPYC).", "Our DFT code, r²SCAN DFPT Γ-point phonons, permittivity and Born charges with their ground state (16 atoms, 48 k-points, 4×4×4 k-mesh for the field's response in a reduced basis, 128-point k-mesh for the sum of the electric susceptibility): 4.5 min on 16 vCPUs (AMD EPYC).", "pydefect, finite-size charge corrections, 20 runs: 1 to 3 s each on 4 vCPUs, summing to 44 s.", "Its runs, timed or not, include those on the perfect crystal, and the semilocal search for the defect's structures."]}}